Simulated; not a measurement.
{"formula": "Ba2SmInSe5", "space_group": "Cmc2_1", "property": "the band gap in LAK, TASK, mTASK or HLE17, semilocal stand-ins for a hybrid", "method": {"name": "a meta-GGA made for gaps, starting from the crystal as relaxed in r²SCAN+rVV10", "program": "VASP 6.6.1", "settings": {"functional": "TASK"}, "run_in": "TASK", "in_general": "Each meta-GGA is self-consistent on the ground state's structure and magnetic order, without spin–orbit coupling. Against measured gaps, our mean signed errors for s–p semiconductors and for insulators over 4.5 eV were: TASK +0.1 and −0.5 eV, mTASK +0.4 and +0.5, LAK −0.2 and −2.4, HLE17 −0.3 and −1.7, and r²SCAN −0.6 and −2.5. All were low for oxides with empty d shells, and TASK averaged −0.7 in oxides and fluorides. VASP gives the levels, and our own scripts find the band edges. Any check in GPAW calls Libxc through a wrapper of our own for LAK and HLE17, and makes some of its PAW files afresh.", "caveats": ["Our PAW files hold the 4f electrons of Sm in the core, as those of a trivalent ion, so its 4f moments and levels are left out unless a method treats that shell by name."]}, "values": {"band_gap_in_TASK_in_eV": 2.16, "excess_of_the_least_direct_gap_over_the_band_gap_in_TASK_in_eV": 0}, "structure": {"cell": {"a": 4.302, "b": 18.905, "c": 13.325}, "sites": [["Ba", "4a", 0, 0.1164, 0], ["Ba", "4a", 0, 0.1312, 0.3675], ["Sm", "4a", 0, 0.211, 0.6646], ["In", "4a", 0, 0.4486, 0.2449], ["Se", "4a", 0, 0.0481, 0.6322], ["Se", "4a", 0, 0.2909, 0.021], ["Se", "4a", 0, 0.3143, 0.3158], ["Se", "4a", 0, 0.3588, 0.6813], ["Se", "4a", 0, 0.4948, 0.9166]], "relaxed_in": "r²SCAN+rVV10", "starting_structure": "a measured one from the Crystallography Open Database"}, "notes_on_the_results": {"notes": ["Band gap in TASK, by VASP, on the structure that r²SCAN+rVV10 gave: 2.16 eV, direct, at Γ.", "Band gap in r²SCAN+rVV10 itself, by our DFT code in the ground state: 1.51 eV, direct, at Γ."]}, "run_times": {"this_calculation": ["VASP, TASK ground state and band-edge search (18 atoms, 20 k-points): 16 min on 16 vCPUs (AMD EPYC)."]}}